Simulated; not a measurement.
{"formula": "Cu2SiSe3", "space_group": "Cmc2_1", "property": "lattice thermal conductivity", "of": {"temperature_K": 300}, "method": {"name": "the phonons' Boltzmann equation with three-phonon, four-phonon and isotope scattering, and wave-like tunnelling between branches, on forces from r²SCAN", "program": "The DFT code, phono3py 4.13 and FourPhonon 1.3, with our own scripts for the force constants", "known_error": "In our test of r²SCAN near 300 K on 44 crystals that are bonded in three dimensions, it lay typically 13% above single crystals' measured values and 50% above polycrystals', and one in ten was off by a factor of 2."}, "notes": ["The crystal is taken as perfectly ordered, and any mixing of its elements on one kind of site, as in a solid solution, would usually lower the conductivity, and greatly if their masses differ widely.", "The conductivity is a mean over directions, for the perfect lattice as it is at 0 K, whether or not that survives to this temperature.", "The force constants were fitted to the forces in 118 randomly displaced supercells, with Born charges found by perturbation theory with r²SCAN.", "The strongest bonds set the cubic forces' share, which says little of a loosely held atom.", "The carriers' medians are weighted by the heat that each mode carries, and that of the free path needn't be the product of the other two. These medians follow whichever modes still carry the heat, so more scattering can raise them.", "Branches are counted from the lowest at each wavevector.", "The phonons' mesh has 810 wavevectors, and a listed mode's share of the heat is that of all its equivalent wavevectors together. The modes nearest Γ also stand for the longer waves that the mesh misses, so their shares, and those of the lowest frequencies, depend on the mesh.", "Tunnelling between branches is in the conductivity, and is left out of the shares of the heat and of the medians.", "An element's sites are numbered in the order in which the structure lists them.", "Wavevectors q are in the reciprocal axes of the conventional cell.", "The remaining notes are on the crystal's structure and ground state.", "r²SCAN puts Cu's and Ag's filled d levels too high, so such a compound's gap is typically 0.6 to 1.1 eV too narrow, and can close."], "values": {"conductivity_W_per_m_K": 4.2, "conductivity_by_axis_W_per_m_K": {"a": 4.0, "b": 4.0, "c": 4.6}, "isotopically_pure_conductivity_W_per_m_K": 4.3, "conductivity_in_100_nm_grains_W_per_m_K": 1.8, "conductivity_by_axis_within_one_100_nm_grain_W_per_m_K": {"a": 1.7, "b": 1.7, "c": 2.0}, "frequency_below_which_heat_is_carried_in_100_nm_grains_cm-1": {"50%": 41, "90%": 101}, "percent_of_heat_by_the_lowest_three_branches_in_100_nm_grains": 73, "lattice_thermal_diffusivity_mm2_per_s": 2.3, "isochoric_heat_capacity_MJ_per_m3_K": 1.85, "heat_carriers": {"median_free_path_nm": 170, "median_speed_km_per_s": 2.2, "median_lifetime_ps": 58, "percent_of_heat_capacity_that_carries_half_the_heat": 0.28}, "frequency_below_which_heat_is_carried_cm-1": {"50%": 30, "90%": 60}, "percent_of_heat_by_frequency_cm-1": {"0 to 20": 22, "20 to 30": 28, "30 to 40": 23, "40 to 50": 12, "50 to 60": 5, "60 to 70": 2, "70 to 80": 1, "80 to 90": 1, "over 90": 5}, "percent_of_heat_by_branch": {"1": 31, "2": 34, "3": 23, "4": 2, "5": 2, "6": 1, "7 to 36": 8}, "modes_that_carry_the_most_heat": [{"branch": 3, "at": "q = (0, 0, 1/9)", "equivalent_wavevectors": 2, "frequency_cm-1": 30, "speed_km_per_s": 5.0, "lifetime_ps": 97, "percent_of_heat": 4.6}, {"branch": 3, "at": "q = (0, 1/9, 0)", "equivalent_wavevectors": 2, "frequency_cm-1": 26, "speed_km_per_s": 4.6, "lifetime_ps": 90, "percent_of_heat": 3.4}, {"branch": 2, "at": "q = (1/5, 1/9, 1/9)", "equivalent_wavevectors": 8, "frequency_cm-1": 26, "speed_km_per_s": 2.6, "lifetime_ps": 86, "percent_of_heat": 3.2}, {"branch": 3, "at": "q = (0, 1/9, 1/9)", "equivalent_wavevectors": 4, "frequency_cm-1": 36, "speed_km_per_s": 4.4, "lifetime_ps": 48, "percent_of_heat": 2.9}, {"branch": 2, "at": "q = (0, 0, 1/9)", "equivalent_wavevectors": 2, "frequency_cm-1": 13, "speed_km_per_s": 2.1, "lifetime_ps": 330, "percent_of_heat": 2.8}, {"branch": 3, "at": "q = (1/5, 0, 0)", "equivalent_wavevectors": 2, "frequency_cm-1": 27, "speed_km_per_s": 4.5, "lifetime_ps": 73, "percent_of_heat": 2.8}, {"branch": 1, "at": "q = (1/5, 0, 0)", "equivalent_wavevectors": 2, "frequency_cm-1": 13, "speed_km_per_s": 2.3, "lifetime_ps": 280, "percent_of_heat": 2.7}, {"branch": 3, "at": "q = (1/5, 1/9, 1/9)", "equivalent_wavevectors": 8, "frequency_cm-1": 44, "speed_km_per_s": 4.2, "lifetime_ps": 26, "percent_of_heat": 2.5}], "heat_capacity_weighted_anharmonic_linewidth_percent_of_frequency": 2.8, "cubic_forces_at_classical_thermal_displacements_percent_of_harmonic": 21, "four_phonon_percent_of_heat_carrying_phonons_scattering": 13, "tunnelling_percent_of_conductivity": 2}, "structure": {"cell": {"a": 11.557, "b": 6.717, "c": 6.399}, "sites": [["Cu", "8b", 0.1627, 0.1639, 0], ["Si", "4a", 0, 0.3303, 0.4717], ["Se", "4a", 0, 0.3391, 0.8485], ["Se", "8b", 0.1639, 0.1739, 0.3731]], "relaxed_in": "r²SCAN", "starting_structure": "a calculated one from the Open Quantum Materials Database"}, "ground_state": {"method": "r²SCAN", "program": "dft", "energy_above_hull_meV_per_atom": 24, "magnetic_order": "none"}, "notes_on_the_results": {"notes": ["The conductivity would be 16% higher without four-phonon scattering, and 1% lower in the relaxation-time approximation.", "Our own correction for the longest sound waves, which phono3py's mesh samples poorly, gives 19% of the conductivity.", "The grains' walls are taken to scatter every phonon. The conductivity in grains includes 0.10 W/(m K) of tunnelling, which was calculated again with the walls' scattering added to the modes' widths. The values by axis within one grain include tunnelling.", "By the fitted force constants, the lowest optical mode at Γ is 51 cm⁻¹, moving the atoms mostly along a, with 52% of its kinetic energy on Cu and 45% on Se (30% on Se2 and 16% on Se1); and the lowest mode of the waves that double the cell, at q = (0, 0, 1/2), is 44 cm⁻¹, moving the atoms mostly along a, with 51% of its kinetic energy on Se (33% on Se2 and 18% on Se1) and 45% on Cu. A mode can be low because its atoms are heavy, so these shares needn't show which atom is held most loosely.", "A separate calculation of its harmonic spectrum, by frozen waves, found no imaginary mode at its own wavevectors."]}, "run_times": {"this_property": ["Drawing of randomly displaced supercells: 2 s on 4 vCPUs (AMD EPYC).", "r²SCAN single point, 102 runs: from 11 s (36 atoms, 12 k-points) to 45 s (60 atoms, 16 k-points) on 16 vCPUs (AMD EPYC), summing to 35 min.", "r²SCAN single point, 20 runs (36 atoms): from 29 s to 50 s (both of those: 2×2×2 k-mesh) on 4 vCPUs (AMD EPYC), summing to 13 min.", "r²SCAN DFPT permittivity and Born charges with their ground state (12 atoms, 96 k-points, 336-point k-mesh for the density and further k-points of its own for the field's response): 3.5 min on 16 vCPUs (AMD EPYC).", "phono3py and FourPhonon, phonon Boltzmann transport with three-phonon scattering and randomly sampled four-phonon processes, after a fit of force constants to given forces (12 atoms, 810 three-phonon q-points): 3.9 min on 16 vCPUs (AMD EPYC).", "Together these used 12 vCPU-hours."]}}